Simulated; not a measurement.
{"formula": "FeAl2SnO6", "space_group": "P1", "property": "spontaneous polarisation and its reversal", "method": {"name": "r²SCAN+U (U = 2.5 eV on Fe), with a search for a non-polar structure from which the Berry phase could be followed, at 0 K", "program": "The DFT code, with our own scripts for that search", "known_error": "The error of these figures isn't known, since our tests against measurement counted no such run."}, "notes": ["References were sought only in the cell of the crystal's magnetic order. An antipolar order that needs a larger cell wasn't tried, and could lie far lower, even below the crystal.", "The values leave out spin–orbit coupling.", "The remaining notes are on the crystal's structure and ground state.", "In our tests on oxides, the gap in r²SCAN with a U missed measured ones by 0.5 eV on average, and was about as often too wide as too narrow.", "r²SCAN+U can choose the wrong magnetic order, or give one to a crystal that really has none."], "caution": "Some of these results are doubtful; see the notes after them.", "values": {"spontaneous_polarisation_μC_per_cm2": null, "switching_barrier_upper_bound_meV_per_atom": null, "polar_well_depth_upper_bound_meV_per_atom": null, "ideal_switching_field_upper_bound_MV_per_cm": null}, "structure": {"cell": {"a": 5.034, "b": 5.062, "c": 5.322, "alpha": 117.78, "beta": 90.49, "gamma": 119.8}, "sites": [["Fe", "1a", 0, 0, 0], ["Al", "1a", 0.2206, 0.4342, 0.6487], ["Al", "1a", 0.7217, 0.4351, 0.1446], ["Sn", "1a", 0.5108, 0.0137, 0.5177], ["O", "1a", 0.0894, 0.529, 0.3589], ["O", "1a", 0.3554, 0.2827, 0.8505], ["O", "1a", 0.4416, 0.2719, 0.3512], ["O", "1a", 0.578, 0.9151, 0.8521], ["O", "1a", 0.8375, 0.9157, 0.3586], ["O", "1a", 0.9405, 0.5031, 0.8501]], "relaxed_in": "r²SCAN+U (U = 2.5 eV on Fe)", "starting_structure": "a calculated one from the Alexandria database"}, "ground_state": {"method": "r²SCAN+U", "program": "dft", "energy_above_hull_meV_per_atom": 80, "magnetic_order": "antiferromagnetic"}, "notes_on_the_results": {"notes": ["No polarisation or barrier is given. The reference is a non-polar structure halfway to the reversed crystal, but a point on the way to it couldn't be calculated. Each atom is taken straight to a nearby place of its kind in the reversed copy, so routes on which a group turns far, and most on which layers slide, aren't tried.", "Relaxed with its symmetry held, the reference has space group P-1, and came out 42.1 meV per atom above the crystal.", "With its own axes and origin, it has a = 5.011 Å, b = 5.019 Å, c = 5.709 Å, alpha = 115.74°, beta = 90.52° and gamma = 119.55°, with Fe at 1a (0, 0, 0), Al at 2i (0.3105, 0.6214, 0.934), Sn at 1f (0.5, 0, 0.5), O at 2i (0.0947, 0.5219, 0.2159), O at 2i (0.3077, 0.2138, 0.7854) and O at 2i (0.4234, 0.1218, 0.2126).", "Another reference, in space group I4/mmm, lies 559 meV per atom above the crystal. It gives no polarisation, since it came out with no gap, or one under 0.15 eV, which in a magnet may be a failing of the calculation.", "The lowest reference did relax, but we give no depth for the polar well where a calculation on its route failed or is in doubt.", "With a U this crystal's electrons have several states, which weren't searched again in the reference. That could therefore lie lower, so its energy, the well's depth and the field aren't given as values. Where a reference slides back into the crystal, it is relaxed again from a symmetric filling of the orbitals, which can leave it tens of meV per atom too high."]}, "run_times": {"this_property": ["r²SCAN+U relaxation, 6 runs (20 atoms, spin-polarised): from 24 s (60 k-points, 2 steps) to 3.4 min (60 k-points, 16 steps) on 16 vCPUs (Intel Xeon), summing to 9.1 min.", "r²SCAN+U single point with band energies, 2 runs (20 atoms, 192 k-points, spin-polarised): 51 s (bands at 163 k-points) and 68 s (bands at 15 k-points) on 16 vCPUs (Intel Xeon).", "r²SCAN+U single point with Berry-phase polarisation, with its SCF unconverged, 2 runs (20 atoms, 144 k-points, spin-polarised): 4.3 to 7.8 min each on 16 vCPUs (Intel Xeon).", "Together these used 6.2 vCPU-hours."]}}